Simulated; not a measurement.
{"formula": "GeF2", "space_group": "P2_12_12_1", "property": "surface energy and band edges", "of": {"face": "(1 0 1)", "termination": "Ge, with F at 0.21 Å beneath it as cut"}, "method": {"name": "r²SCAN+rVV10 on a slab, with HSE06 for the band edges that are marked so", "program": "dft", "known_error": "In our tests on ten faces, ionisation energies were on average 0.4 eV off in HSE06 and 0.8 in r²SCAN, and up to 1.1 and 1.7 too low (MgO), and seven faces' affinities 0.3 and 0.4 eV off on average, and up to 0.9 and 1.2; the surface energy is untested."}, "notes": ["Layers, chains or molecules can stay where the learned potential left them, with forces under the limit, so the outer atoms' moves are unsure.", "The cut breaks only long contacts, 4.3 Ge–F (2.42 Å) per nm², for the two new faces together.", "The slab is bare and stoichiometric. A learned potential (PET-OMat) chose its cut and starting positions, from which r²SCAN+rVV10 relaxed it, with its middle held. A reconstruction may have been missed.", "The remaining notes are on the crystal's structure and ground state.", "The gap of a halide in r²SCAN+rVV10 is typically 25 to 35% too narrow, by our tests."], "structure": {"cell": {"a": 4.458, "b": 5.118, "c": 8.02}, "sites": [["Ge", "4a", 0.2479, 0.0052, 0.1271], ["F", "4a", 0.0399, 0.5886, 0.5275], ["F", "4a", 0.0691, 0.2337, 0.2841]], "relaxed_in": "r²SCAN+rVV10", "starting_structure": "a measured one from the Crystallography Open Database", "slab": {"atoms": 60, "thickness_A": 19.5, "surface_cell": {"a": 5.12, "b": 9.18, "gamma": 90.0}}}, "values": {"surface_energy_J_per_m2": 0.21, "ionisation_energy_eV": 6.82, "electron_affinity_eV": 2.39, "ionisation_energy_hse06_eV": 7.17, "electron_affinity_hse06_eV": 1.99, "gap_at_face_eV": 4.43, "tensile_surface_stress_averaged_over_directions_N_per_m": 0.1, "outer_atoms_move_out_from_slab_middle_A": {"Ge": -0.05}}, "ground_state": {"method": "r²SCAN+rVV10", "program": "dft", "energy_above_hull_meV_per_atom": 21, "magnetic_order": "none"}, "notes_on_the_results": {"notes": ["The remaining notes are on the crystal's structure and ground state.", "Its volume ends 9% smaller than in the measured structure from which it began. The calculation leaves out thermal and zero-point expansion."]}, "run_times": {"this_property": ["The learned potential PET-OMat, first guess at the structure, which DFT may not use (12 atoms): 12 s on 4 vCPUs (AMD EPYC).", "The learned potential PET-OMat, screening and relaxations of candidate slabs, 4 runs (at most 128 atoms): from 70 s (1 face) to 5.6 min (12 faces) on 16 vCPUs, summing to 9.5 min.", "r²SCAN+rVV10 relaxation in a fixed cell, 6 runs (cell with vacuum): from 36 s (48 atoms, 8 k-points, 6 steps) to 63 s (36 atoms, 8 k-points, 14 steps) on 16 vCPUs (AMD EPYC), summing to 4.8 min.", "r²SCAN+rVV10 single point, 6 runs (cell with vacuum): from 10 s (24 atoms, 20 k-points) to 25 s (36 atoms, 20 k-points) on 16 vCPUs (AMD EPYC), summing to 2.0 min.", "r²SCAN+rVV10 single point, 6 runs: from 11 s (12 atoms, 75 k-points) to 36 s (36 atoms, 6 k-points, cell with vacuum) on 4 vCPUs (AMD EPYC), summing to 2.1 min.", "r²SCAN+rVV10 single point with band energies, 3 runs (cell with vacuum): from 43 s (36 atoms, 20 k-points, bands at 33 k-points) to 65 s (48 atoms, 15 k-points, bands at 26 k-points) on 16 vCPUs (AMD EPYC), summing to 2.7 min.", "r²SCAN+rVV10 single point with band energies, 2 runs (12 atoms, bands at 1 k-point): 8 s (32 k-points) and 9 s (54 k-points) on 4 vCPUs (AMD EPYC).", "HSE06 single point with band energies (12 atoms, 32 k-points, bands at 3 k-points): 27 s on 16 vCPUs (AMD EPYC).", "HSE06 single point, 3 runs (cell with vacuum): from 2.0 min (24 atoms, 9 k-points) to 7.2 min (36 atoms, 6 k-points) on 16 vCPUs (AMD EPYC), summing to 13 min.", "Together these used 8.9 vCPU-hours.", "These runs were for 3 cuts of its faces together."]}}